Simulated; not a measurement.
{"property": "adsorption energy", "adsorbate": "TiCl4", "adsorbate_name": "titanium tetrachloride", "adsorbate_formula": "Cl4Ti", "surface": "bare Mo(110)", "series": ["Adsorption of compounds of Ti on bare Mo(110), changing the ligands", "Adsorption of the compounds MCl4 on bare Mo(110), changing the central atom M", "Adsorption of TiCl4 on the close-packed faces of bare metals, changing the metal", "Adsorption of TiCl4 on the metals, nitrides and oxides that meet in selective deposition, changing the surface"], "definition": "The energy of the slab with one adsorbate, less those of the relaxed clean slab and the free adsorbate, so that a negative one means binding. It has no zero-point, thermal or spin–orbit term.", "method": "Plane-wave PAW DFT, with a dipole correction and Gaussian smearing of 0.2 eV, extrapolated to none. r²SCAN+rVV10 relaxed the slabs at a cutoff of 570 eV with a Γ-centred 3×3 mesh. rev-vdW-DF2 and vdW-DF2 each relaxed the lowest structure and its references again, with no search of its own (so a looser form may be lower in it) and with the slab scaled to its own lattice, at 510 eV (570 for vdW-DF2). The free adsorbate is in a box, at Γ with 0.01 eV of smearing. The DFT code's cutoffs are the middle of a smooth edge, and its single points have its search for lower electronic states. The slab's runs have no spin, and that with the adsorbate was tested for a magnetic state.", "slab": "The slab was cut from the bulk crystal, with 4 atomic layers. The lowest 2 are held at the bulk's places. Its cell has 64 Mo, and one adsorbate on one side, which is 0.89 per nm².", "search": "The learned potential PET-MAD with D3 and another learned potential proposed poses from 208 starts and 56 further moves. DFT took a few steps in 17 trials, and went on to relax 4. The search was for the whole molecule, and didn't look for its reactions, whose products may lie much lower. Starts were put in contact, so a barrier may lie between the gas and a structure here.", "known_errors": "Against 16 measured energies of NH₃ and small organic molecules on Cu, Ag, Au and Pt, r²SCAN+rVV10 failed our check. It missed them by 0.22 eV on average (31% of their mean), always binding too strongly, and changes between like cases by 0.22 eV (42%). The other methods' errors in the energies were 11% in rev-vdW-DF2, 34% in vdW-DF2 and 55% in RPBE (4 cases). None of those adsorbates had Cl or Ti. Against the RPA on its own structures, on Cu, Ru, Mo and TiN, r²SCAN+rVV10 bound molecules more strongly by 0.42 eV on average (44%, in 38 cases), and atoms and radicals by 0.45 eV (12%, in 17). rev-vdW-DF2 did so by 21% and 13%. In 70 random cases, two searches that were at least as thorough as this one differed by over 0.05 eV in five (by up to 1.2 eV, or about 50%), and in a sixth only one of them found a minimum with the molecule whole. So a lower structure is missed in a few per cent or more. In 25 cases, 1.3 to 2 times the area moved the energy by 0.02 eV on average (1%), and 0.19 at most. On ten metallic faces two more held layers moved CO's and O's energies by 0.06 eV on average (2%), and by 0.13 at most.", "doubts": ["Some of these results are doubtful; see the notes after them."], "adsorption_energy_eV": {"r²SCAN+rVV10": -3.96, "rev-vdW-DF2": -3.58, "vdW-DF2": -2.34}, "agreement": "The 3 functionals agree on the sign. They span 1.62 eV, or 41% of r²SCAN+rVV10's value.", "lower_product_from_another_start": {"about": "So in r²SCAN+rVV10 the whole adsorbate is at best metastable. The barrier to this wasn't calculated and may be high, and other products may lie lower.", "binding": "It is split into Cl2Ti (bonded to the surface's Mo) and 2 × Cl (bonded to the surface's Mo). Within the adsorbate 2 Ti–Cl bonds opened.", "energy_from_the_same_zero_eV": {"r²SCAN+rVV10": -4.16, "rev-vdW-DF2": -3.78, "vdW-DF2": -2.42}}, "in_r²SCAN+rVV10": {"geometry": {"about": "A bond here is a distance within 0.4 Å of the sum of two covalent radii, or 0.3 Å with H.", "binding": "Its Ti is bonded to 2 Mo of the surface; 2 of its Cl are each bonded to 3 Mo of the surface; 2 of its Cl are each bonded to 1 Mo of the surface.", "bonds_to_the_surface": {"adsorbate Ti (which had bonds to 4 Cl) to surface Mo": {"ang": [2.56, 2.56], "bond_index_ICOBI": [0.75, 0.75]}, "adsorbate Cl (which had bonds to 1 Ti) to surface Mo": {"ang": [2.53, 2.54, 2.55, 2.55, 2.73, 2.73, 2.75, 2.75], "bond_index_ICOBI": [0.26, 0.26, 0.33, 0.33, 0.18, 0.18, 0.18, 0.18]}}, "height_of_its_lowest_Cl_over_the_outermost_Mo_ang": 2.07, "its_most_changed_bonds_free_and_adsorbed_ang": {"Ti–Cl": [[2.172, 2.602], [2.172, 2.601], [2.172, 2.383], [2.172, 2.383]]}, "largest_move_in_the_slab_but_for_H_ang": {"Mo": 0.14}, "shortest_distance_to_its_periodic_images_ang": 6.1}, "parts_of_the_energy_eV": {"straining_the_slab": 0.34, "straining_the_adsorbate": 3.93, "between_its_periodic_images_without_the_slab": 0.0, "joining_the_two_in_those_shapes": -8.23}, "rVV10's_term_within_the_whole_eV": -0.77, "bader_charges_e": {"net_on_the_adsorbate's_atoms": -1.28, "at_its_closest_bonds_before_and_after": {"adsorbate Ti (which had bonds to 4 Cl)": [2.03, 1.42], "adsorbate Cl (which had bonds to 1 Ti)": [-0.51, -0.68], "surface Mo": [-0.07, 0.02]}}, "dipole_of_the_free_adsorbate_debye": 0.0, "work_function_clean_and_covered_eV": [4.74, 4.44], "d_band_centre_of_the_clean_site_from_the_fermi_level_eV": {"Mo": -0.22}, "vibrations": {"about": "Harmonic and unscaled. The slab is fixed but for atoms bonded to the adsorbate (unless 6.5 or more times as heavy as their partner), so some modes are partly the slab's. The zero-point change is with all of it fixed. The adsorbed list has only modes with over 12% of their kinetic energy on the adsorbate. Modes against the surface are rough, and those under 100 cm⁻¹ aren't listed.", "free_per_cm": [505, 502, 502, 384, 133, 133, 133, 113, 113], "adsorbed_per_cm": [338, 296, 274, 273, 249, 198, 195, 190, 187, 184, 183, 170, 157, 157, 142, 138, 135, 134, 133, 128, 123, 117, 105, 102], "change_of_zero_point_energy_on_adsorption_eV": 0.0}, "structure": {"about": "In Å, from the slab's nearest atom, with z along the outward normal.", "cell_ang": [[10.891, 0.0, 0.0], [-3.63, 10.268, 0.0], [0.0, 0.0, 28.0]], "adsorbate": ["Ti 0.42 -1.31 2.16", "Cl 2.36 -0.04 2.72", "Cl -1.52 -2.57 2.72", "Cl 1.97 -3.40 2.14", "Cl -1.12 0.79 2.13"], "nearest_atoms_of_the_slab": ["Mo 0.00 0.00 0.00", "Mo 0.85 -2.62 0.00", "Mo -1.83 -2.61 0.19", "Mo 2.68 -0.01 0.19", "Mo -0.98 2.59 0.09", "Mo 1.83 -5.21 0.09", "Mo -2.78 0.02 0.08", "Mo 3.63 -2.64 0.08", "Mo -3.70 2.57 0.05", "Mo 4.55 -5.18 0.05", "Mo 1.80 2.56 0.02", "Mo -0.96 -5.17 0.02"]}}, "as_the_other_functionals_relaxed_it": {"rev-vdW-DF2": {"lattice_longer_by_percent": 0.1, "bond_from_its_Ti_to_Mo_ang": 2.56}, "vdW-DF2": {"lattice_longer_by_percent": 2.7, "binding": "Its Ti is bonded to 2 Mo of the surface; 2 of its Cl are each bonded to 1 Mo of the surface; 2 of its Cl are each bonded to 2 Mo of the surface.", "bond_from_its_Ti_to_Mo_ang": 2.65}}, "orbital_levels_from_the_vacuum_eV": {"about": "An empty level within 1.2 eV of the vacuum is left out.", "r²SCAN+rVV10": {"free_adsorbate": {"highest_filled": -8.6, "lowest_empty": -4.53}}}, "notes_on_the_results": {"doubts": ["It counts as whole, but has 2 Ti–Cl bonds stretched by over 18%, and so has gone part of the way to a reaction."]}, "runs_below": "They are those on the slab with its adsorbate, and any that ran out of memory. The references' had like inputs, and are left out with their warnings. The first steps were stopped after six on purpose, which the DFT code can call a failure.", "run_times": ["relaxations with a learned potential, and not DFT, 2 runs (69 atoms): 1 to 24 s each on one shared H100.", "anneals by molecular dynamics, and relaxations with a learned potential, and not DFT (69 atoms): 21 s on one shared H100.", "search for poses with the learned potential PET-MAD-S 1.6.0 and D3 (69 atoms): 847 s on 16 vCPUs (AMD EPYC).", "r²SCAN+rVV10 first steps from several poses in the DFT code, 6 runs (69 atoms): 288 to 1,115 s each on 8 vCPUs (AMD EPYC).", "r²SCAN+rVV10 relaxation, 3 runs (69 atoms): 241 to 684 s each on 8 vCPUs (AMD EPYC).", "r²SCAN+rVV10 forces at displaced structures, for vibrations, in the DFT code (69 atoms): 8,203 s on 8 vCPUs (AMD EPYC).", "r²SCAN+rVV10 single point (69 atoms): 798 s on 16 vCPUs (AMD EPYC).", "r²SCAN+rVV10 single point (69 atoms): 254 s on 8 vCPUs (AMD EPYC).", "run in the DFT code that needed more memory: 310 s on 8 vCPUs (AMD EPYC).", "rev-vdW-DF2 relaxation, 2 runs (69 atoms): 140 to 209 s each on 8 vCPUs (AMD EPYC).", "rev-vdW-DF2 single point, 2 runs (69 atoms): 92 to 108 s each on 8 vCPUs (AMD EPYC).", "vdW-DF2 relaxation, 2 runs (69 atoms): 444 to 582 s each on 8 vCPUs (AMD EPYC).", "vdW-DF2 single point, 2 runs (69 atoms): 59 to 66 s each on 16 vCPUs (AMD EPYC)."]}